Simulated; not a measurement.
{"formula": "Ga8O5(BO4)(BO3)3", "space_group": "Cm", "property": "electric field gradients and quadrupole couplings", "method": {"name": "r²SCAN", "program": "dft", "known_error": "In our tests on 74 crystals, 83 quadrupole couplings of various elements lay typically 10% from the measured ones, and within 25% four times in five, though small ones can be far off."}, "notes": ["The gradients are for atoms at rest. Vzz is the tensor's principal value of largest size. A coupling is the size of eQVzz/h, for the isotope's tabulated quadrupole moment Q (Stone, IAEA, INDC(NDS)-0833, 2021). A site's number counts its element's sites in the structure's order.", "The remaining notes are on the crystal's structure and ground state.", "The gap in r²SCAN is typically 20 to 30% too narrow, by our tests."], "caution": "Some of these results are doubtful; see the notes after them.", "structure": {"cell": {"a": 15.157, "b": 5.738, "c": 10.84, "beta": 134.01}, "sites": [["Ga", "2a", 0, 0, 0], ["Ga", "2a", 0.014, 0, 0.5555], ["Ga", "2a", 0.1478, 0, 0.4558], ["Ga", "2a", 0.8184, 0, 0.1646], ["Ga", "4b", 0.2423, 0.2491, 0.3237], ["Ga", "4b", 0.2455, 0.2474, 0.8314], ["B", "2a", 0.2048, 0, 0.0426], ["B", "2a", 0.4914, 0, 0.0368], ["B", "2a", 0.4916, 0, 0.5978], ["B", "2a", 0.7285, 0, 0.5608], ["O", "2a", 0.0735, 0, 0.9248], ["O", "2a", 0.127, 0, 0.245], ["O", "2a", 0.1935, 0, 0.6727], ["O", "2a", 0.2475, 0, 0.9548], ["O", "2a", 0.3659, 0, 0.478], ["O", "2a", 0.6141, 0, 0.1747], ["O", "2a", 0.7501, 0, 0.7058], ["O", "2a", 0.7858, 0, 0.9693], ["O", "2a", 0.8491, 0, 0.4249], ["O", "2a", 0.9879, 0, 0.3558], ["O", "4b", 0.0581, 0.2953, 0.66], ["O", "4b", 0.2178, 0.2927, 0.4862], ["O", "4b", 0.2584, 0.2127, 0.162], ["O", "4b", 0.4263, 0.2079, 0.9642]], "relaxed_in": "r²SCAN", "starting_structure": "a calculated one from the Materials Project"}, "values": {"sites": {"Ga1": {"Vzz_1e21_V_per_m2": 9.41, "asymmetry": 0.81, "Vzz_axis": "at 86° to its shortest bond (to O)", "isotope": "69Ga", "quadrupole_coupling_size_MHz": 38.9, "highest_NQR_line_MHz": 21.5}, "Ga2": {"Vzz_1e21_V_per_m2": 4.06, "asymmetry": 0.6, "Vzz_axis": "towards a neighbouring O", "isotope": "69Ga", "quadrupole_coupling_size_MHz": 16.8, "highest_NQR_line_MHz": 8.89}, "Ga3": {"Vzz_1e21_V_per_m2": 2.62, "asymmetry": 0.13, "Vzz_axis": "towards a neighbouring O", "isotope": "69Ga", "quadrupole_coupling_size_MHz": 10.8, "highest_NQR_line_MHz": 5.43}, "Ga4": {"Vzz_1e21_V_per_m2": 3.6, "asymmetry": 0.36, "Vzz_axis": "along a", "isotope": "69Ga", "quadrupole_coupling_size_MHz": 14.9, "highest_NQR_line_MHz": 7.6}, "Ga5": {"Vzz_1e21_V_per_m2": -5.78, "asymmetry": 0.66, "Vzz_axis": "towards a neighbouring O", "isotope": "69Ga", "quadrupole_coupling_size_MHz": 23.9, "highest_NQR_line_MHz": 12.8}, "Ga6": {"Vzz_1e21_V_per_m2": -7.37, "asymmetry": 0.85, "Vzz_axis": "towards a neighbouring O", "isotope": "69Ga", "quadrupole_coupling_size_MHz": 30.5, "highest_NQR_line_MHz": 17.0}, "B1": {"Vzz_1e21_V_per_m2": -0.81, "asymmetry": 0.32, "isotope": "11B", "quadrupole_coupling_size_MHz": 0.792, "highest_NQR_line_MHz": 0.402}, "B2": {"Vzz_1e21_V_per_m2": 2.43, "asymmetry": 0.17, "isotope": "11B", "quadrupole_coupling_size_MHz": 2.38, "highest_NQR_line_MHz": 1.2}, "B3": {"Vzz_1e21_V_per_m2": 2.44, "asymmetry": 0.07, "isotope": "11B", "quadrupole_coupling_size_MHz": 2.4, "highest_NQR_line_MHz": 1.2}, "B4": {"Vzz_1e21_V_per_m2": 2.54, "asymmetry": 0.08, "isotope": "11B", "quadrupole_coupling_size_MHz": 2.49, "highest_NQR_line_MHz": 1.25}, "O1": {"Vzz_1e21_V_per_m2": 10.6, "asymmetry": 0.68, "isotope": "17O", "quadrupole_coupling_size_MHz": 6.55, "highest_NQR_line_MHz": 1.83}, "O2": {"Vzz_1e21_V_per_m2": 2.48, "asymmetry": 0.34, "isotope": "17O", "quadrupole_coupling_size_MHz": 1.53, "highest_NQR_line_MHz": 0.45}, "O3": {"Vzz_1e21_V_per_m2": 3.5, "asymmetry": 0.76, "isotope": "17O", "quadrupole_coupling_size_MHz": 2.16, "highest_NQR_line_MHz": 0.595}, "O4": {"Vzz_1e21_V_per_m2": -9.5, "asymmetry": 0.68, "isotope": "17O", "quadrupole_coupling_size_MHz": 5.88, "highest_NQR_line_MHz": 1.64}, "O5": {"Vzz_1e21_V_per_m2": 7.38, "asymmetry": 0.42, "isotope": "17O", "quadrupole_coupling_size_MHz": 4.57, "highest_NQR_line_MHz": 1.33}, "O6": {"Vzz_1e21_V_per_m2": 6.79, "asymmetry": 0.42, "isotope": "17O", "quadrupole_coupling_size_MHz": 4.2, "highest_NQR_line_MHz": 1.22}, "O7": {"Vzz_1e21_V_per_m2": 6.28, "asymmetry": 0.05, "isotope": "17O", "quadrupole_coupling_size_MHz": 3.89, "highest_NQR_line_MHz": 1.17}, "O8": {"Vzz_1e21_V_per_m2": -8.25, "asymmetry": 0.41, "isotope": "17O", "quadrupole_coupling_size_MHz": 5.11, "highest_NQR_line_MHz": 1.49}, "O9": {"Vzz_1e21_V_per_m2": -7.05, "asymmetry": 0.48, "isotope": "17O", "quadrupole_coupling_size_MHz": 4.37, "highest_NQR_line_MHz": 1.26}, "O10": {"Vzz_1e21_V_per_m2": -8.19, "asymmetry": 0.69, "isotope": "17O", "quadrupole_coupling_size_MHz": 5.07, "highest_NQR_line_MHz": 1.41}, "O11": {"Vzz_1e21_V_per_m2": 7.21, "asymmetry": 0.8, "isotope": "17O", "quadrupole_coupling_size_MHz": 4.47, "highest_NQR_line_MHz": 1.22}, "O12": {"Vzz_1e21_V_per_m2": 7.87, "asymmetry": 0.99, "isotope": "17O", "quadrupole_coupling_size_MHz": 4.87, "highest_NQR_line_MHz": 1.29}, "O13": {"Vzz_1e21_V_per_m2": -11.0, "asymmetry": 0.51, "isotope": "17O", "quadrupole_coupling_size_MHz": 6.81, "highest_NQR_line_MHz": 1.95}, "O14": {"Vzz_1e21_V_per_m2": -8.02, "asymmetry": 0.86, "isotope": "17O", "quadrupole_coupling_size_MHz": 4.96, "highest_NQR_line_MHz": 1.34}}}, "ground_state": {"method": "r²SCAN", "program": "dft", "energy_above_hull_meV_per_atom": 31, "magnetic_order": "none"}, "notes_on_the_results": {"notes": ["By Löwdin's projections, Ga1's p orbital along the axis of Vzz holds 0.35 electrons, and the two across it 0.40 each on average; Ga5's p orbital along the axis of Vzz holds 0.42 electrons, and the two across it 0.41 each on average; Ga6's p orbital along the axis of Vzz holds 0.42 electrons, and the two across it 0.40 each on average. These counts move charge from anions to cations, so they compare only between sites with like neighbours, and to about 0.03 electron. In our tests an imbalance of under 0.2 electron followed the gradient poorly.", "Where the asymmetry is near 1, Vzz's sign and axis say little.", "The remaining notes are on the crystal's structure and ground state.", "Learned potentials relaxed some other structures of this formula and put them higher, and DFT didn't calculate them, so one may still be lower."]}, "run_times": {"this_property": ["r²SCAN single point with electric field gradients (30 atoms, 144 k-points): 21 s on 16 vCPUs (AMD EPYC).", "r²SCAN single point (30 atoms, 144 k-points): 32 s on 16 vCPUs (AMD EPYC).", "Together these used 14 vCPU-minutes."]}}